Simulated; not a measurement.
{"formula": "CoP2O6", "space_group": "C2/c", "property": "relaxed structure and formation energy", "method": {"name": "r²SCAN+U (U = 2.3 eV on Co)", "program": "dft", "known_error": "On oxides and halides with a U in our tests, it missed measured formation enthalpies by 0.03 eV per atom and volumes by 1% on average. Its competing phases and elements may have used any of our builds. Put on one zero, their energies agreed within 0.13 meV per atom in nine of ten, but about one magnetic run in fifty ended in another state."}, "notes": ["A learned potential took the relaxation's first steps, and DFT finished it. No distortion of lower symmetry was looked for, except any that an order of spins or orbitals brings, so the crystal may be unstable against one.", "The hull is built from a list of measured and predicted phases of these elements, in the same method. Most of those were relaxed by a learned potential and then loosely by DFT, which in a few left the potential's cell as it was.", "The energies of the metals with a U, and of O₂, F₂ and Cl₂, each have a shift that is fitted to measured formation enthalpies.", "A label such as Co1 counts that element's sites, in the structure's order.", "The formation energy is relative to Co's fitted energy, black P (measured enthalpies usually start from red P or else from white P, which lies higher) and O₂'s fitted energy.", "In our tests on oxides, the gap in r²SCAN with a U missed measured ones by 0.5 eV on average, and was about as often too wide as too narrow.", "r²SCAN+U can choose the wrong magnetic order, or give one to a crystal that really has none."], "caution": "Some of these results are doubtful; see the notes after them.", "structure": {"cell": {"a": 11.808, "b": 8.31, "c": 9.961, "beta": 118.6}, "sites": [["Co", "4c", 0.25, 0.25, 0], ["Co", "4e", 0, 0.5527, 0.25], ["P", "8f", 0.009, 0.2372, 0.4764], ["P", "8f", 0.1964, 0.0077, 0.6957], ["O", "8f", 0.0348, 0.3795, 0.408], ["O", "8f", 0.0477, 0.2574, 0.917], ["O", "8f", 0.0793, 0.113, 0.1558], ["O", "8f", 0.1406, 0.1387, 0.5622], ["O", "8f", 0.201, 0.4197, 0.8239], ["O", "8f", 0.2329, 0.0791, 0.846]], "relaxed_in": "r²SCAN+U (U = 2.3 eV on Co)", "before_relaxation": {"source": "a measured one from the Crystallography Open Database", "space_group": "C2/c", "cell": {"a": 11.809, "b": 8.297, "c": 9.923, "beta": 118.72}, "sites": [["Co", "4c", 0.25, 0.25, 0], ["Co", "4e", 0, 0.555, 0.25], ["P", "8f", 0.006, 0.237, 0.475], ["P", "8f", 0.196, 0.002, 0.699], ["O", "8f", 0.038, 0.378, 0.407], ["O", "8f", 0.053, 0.257, 0.917], ["O", "8f", 0.075, 0.114, 0.158], ["O", "8f", 0.143, 0.14, 0.56], ["O", "8f", 0.203, 0.421, 0.82], ["O", "8f", 0.227, 0.078, 0.843]]}}, "values": {"formation_energy_eV_per_atom": -2.231, "energy_above_hull_meV_per_atom": 0, "band_gap_eV": 3.68, "gap_is_direct": false, "least_direct_gap_eV": 3.71, "density_g_per_cm3": 3.36, "volume_Å3_per_atom": 11.92, "magnetic_order": "ferrimagnetic", "kind_of_order_is_decided_in_this_method": false, "net_moment_μB_per_formula_unit": 1.5, "dimensions_of_bonding": 3, "is_polar": false, "nearest_neighbours_Å": {"P–O": 1.47, "Co–O": 2.02}, "neighbours": {"Co1 and Co2": "6 O at 2.02 to 2.16 Å [CoO₆ octahedron, angles 80 to 99°]", "P1 and P2": "4 O at 1.47 to 1.60 Å", "O1 and O6": "1 P at 1.47 Å and 1 Co at 2.02 to 2.03 Å (P–O–Co 157 to 158°)", "O2 and O5": "1 P at 1.51 Å and 2 Co at 2.10 to 2.16 Å", "O3 and O4": "2 P at 1.59 to 1.60 Å (135 to 139° apart)"}, "shortest_distances_of_other_pairs_Å": {"Co–Co": 3.25}, "lowest_mixture_of_other_formulas": [{"formula": "CoP4O11", "space_group": "P2_1/c", "share_of_atoms": 0.593, "formation_energy_eV_per_atom": -2.236, "structure_is_from": "the Materials Project"}, {"formula": "Co2P2O7", "space_group": "P2_1/c", "share_of_atoms": 0.407, "formation_energy_eV_per_atom": -2.133, "structure_is_from": "the Materials Project"}], "energy_above_that_mixture_meV_per_atom": -37}, "measured": ["Measured at an unlisted temperature: a = 11.809 Å, b = 8.297 Å, c = 9.923 Å and β = 118.72° (Crystal Structure Communications 11, 1467, 1982; COD 1542153). The relaxed volume is 0.7% larger. In the measured cell, the relaxed fractional coordinates put every atom within 0.07 Å of its measured place.", "Measured: volume 11.84 Å³/atom (diffraction)."], "notes_on_the_results": {"notes": ["Its formula gives only the ratio of its atoms. Judged by their distances, some form P4O12 groups.", "Through its 6 O, each Co shares edges with 2 Co, and corners with 6 P. Through its 4 O, each P shares corners with 3 Co and 2 P (P–O–P 135 to 139°).", "Another structure of this formula, one built by analogy with a form of CoAs₂O₆, in space group P-31m, lies 174 meV per atom above the crystal.", "The relaxed crystal is itself among the listed phases, one from the Materials Project, and the Materials Project or the COD lists a sample in its space group.", "The magnetic order is undecided, since the lowest states are too close to rank with confidence.", "Occupations of the d shells' natural orbitals, out of 1 for each spin, with U = 2.3 eV on Co: Co1, majority 1.00 × 3, 0.99 × 2 and minority 1.00, 0.99, 0.10, 0.09, 0.03; Co2, majority 1.00 × 3, 0.99 × 2 and minority 1.00 × 2, 0.09, 0.08, 0.03.", "The electrons with a U may settle in several states, and this is the lowest that a search found in this cell.", "Both edges of the gap belong to the minority spin. The least direct gap within one spin lies at the zone-boundary point k = (0.5, 0.5, −0.5). Here k is in the reciprocal axes of the conventional cell."]}, "run_times": {"relaxation_and_ground_state": ["The learned potential PET-OMat, first guess at the structure, which DFT may not use (36 atoms): 9 s on 4 vCPUs (AMD EPYC).", "r²SCAN+U single point, 19 runs (spin-polarised): from 11 s (36 atoms, 16 k-points, light settings) to 72 s (72 atoms, 60 k-points) on 16 vCPUs (AMD EPYC), summing to 8.7 min.", "r²SCAN+U single point (36 atoms, 30 k-points, light settings): 19 s on 4 vCPUs (AMD EPYC).", "r²SCAN+U search for the lowest filling of the orbitals (36 atoms, 9 k-points, spin-polarised, light settings): 8.4 min on 4 vCPUs (AMD EPYC).", "r²SCAN+U search for the lowest filling of the orbitals (36 atoms, 9 k-points, spin-polarised, light settings): 19 s on 16 vCPUs (AMD EPYC).", "r²SCAN+U relaxation (36 atoms, 30 k-points, spin-polarised, 7 steps): 29 s on 16 vCPUs (AMD EPYC).", "r²SCAN+U single point with band energies, 2 runs (36 atoms, 120 k-points, spin-polarised): 78 s (bands at 66 k-points) and 1.8 min (bands at 124 k-points) on 16 vCPUs (AMD EPYC).", "Together these used 3.9 vCPU-hours."]}}